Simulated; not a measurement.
{"reaction": "[Ti(H₂O)₆]³⁺ + C₆H₄O₂²⁻ ⇌ [Ti(C₆H₄O₂)(H₂O)₄]⁺ + 2 H₂O", "what": "Binding of C₆H₄O₂²⁻, to give Ti(III) with 1 × catecholate, at a net charge of +1", "ligand": {"name": "catecholate", "as_a_neutral_molecule": "C₆H₆O₂", "SMILES_without_its_movable_protons,_and_with_its_donors_numbered": "[O-:1]c1ccccc1[O-:2]"}, "about": "An equilibrium in water at 25 °C and infinite dilution, of the sort that decides what wet etches, cleans and polishes dissolve and keep in solution. A complex here has one central atom, and is given in its lowest form found, with whatever number of bound waters that has. Ions and ligands are crossed to fill series, so many of these species would really precipitate, polymerise or react further, or form too slowly to be seen, and none of that is considered.", "series": ["Binding of C₆H₄O₂²⁻, to give M(III) with 1 × catecholate, at a net charge of +1", "Binding of L, with a charge of −2, to give Ti(III) with 1 × L, at a net charge of +1", "Binding of C₆H₄O₂²⁻, to give Ti(III) with n × catecholate, at a net charge of +3 − 2n"], "method": {"solvent": "There are two models of the water, both inside a continuum. The fuller one gives each solute 12 explicit outer waters, beyond any that are bound to its centre. The other has no outer waters. The continuum has no hydrogen bonds, and hydrates small or highly charged ions too weakly, so without outer waters a reaction that neutralises charge is often too favourable by many powers of ten.", "structures": "The learned potential OrbMol-v2, with a cheap continuum and corrections from DFT, searched the number of bound waters, the donors, the protons' places, the shape and the conformation. The lowest forms were then relaxed in B3LYP-D4 by PySCF, in C-PCM water with SMD's radii, with def2-SVP on H to F, def2-TZVP on heavier atoms (less the main groups' f functions), and diffuse functions on N, chalcogens and halogens. They were ranked by their free energy in ωB97M-V, the main method, less 8 kJ/mol for each bound water, which is our estimate of its gain from outer waters. The lowest was given outer waters, as were any close second and any likely form with one or two more bound waters, which may last only among outer ones. The lowest of those was then taken, by that method and the potential's vibrations, or by DFT's own where those were in doubt. It's used in every method. The model with no outer waters uses the form from which that cluster was begun, which needn't be its own lowest. Except under its clusters, a species is described below as it is with no outer waters.", "outer_waters": "The learned potential searched about 250 arrangements of the outer waters on that form, and B3LYP-D4 relaxed the whole of the likeliest cluster in which the solute keeps its protons and ligands. Its vibrations are from one-sided differences of DFT's forces, less the potential's estimate of their anharmonic error. A solute X has the chemical potential of X(H₂O)₁₂, less that of (H₂O)₁₂ at a twelfth of the liquid's concentration. One minimum so stands for the liquid's many arrangements. Bound waters may come off as it relaxes, which leaves more than 12 outer ones, and those further ones are subtracted at water's own chemical potential. The solute's conformation isn't searched again among the waters, so it may keep an inner hydrogen bond that they would really open. A free ligand, or an ion with only water's ligands, usually has the mean of two or three independent searches. Any CCSD(T) value with outer waters is ωB97M-V's, plus what CCSD(T) changes in the reaction without them, in which each proton is for this counted as H₃O⁺ less H₂O. There is none if a species has another form among the waters.", "free_energies": "All methods share the terms for nuclear motion: a rigid rotor with B3LYP-D4's unscaled harmonic vibrations, from differences of its forces, with Grimme's free-rotor entropy for modes under about 100 cm⁻¹. Small imaginary wavenumbers, which waters' nearly free turns often give, count as real. The terms include the spin's multiplicity and the symmetry number, which for a complex and its clusters is that of its donors on the nearest ideal polyhedron, halved if it's chiral and its ligand isn't. A linear complex has the whole molecule's, if that is larger. Other forms, conformers and orbital degeneracy aren't counted. Solutes are at 1 mol/L, and water is the pure liquid.", "stand_ins": "So it searched again, with a closed-shell element standing in for the centre, for the outer waters of [Ti(H₂O)₆]³⁺, and for the outer waters of [Ti(C₆H₄O₂)(H₂O)₄]⁺. DFT relaxed both results with the real element, and the second was taken if it was clearly lower or a new form.", "energies": "Final energies are single points by PySCF, in the def2-TZVPD basis with density fitting, in SMD's continuum of water at 25 °C, with SMD18's radii for Br and I and at least 2 Å for each metal. Elements past Kr have def2's scalar-relativistic core potentials, and there is no other relativity, no spin–orbit coupling and no counterpoise correction. The second continuum is C-PCM, with 1.2 times the van der Waals radii (1.32 Å for H, and at least 2.4 Å for metals) and no surface tensions. The values in a vacuum are on the same structures. There most ions with two or more negative charges don't bind their last electrons, which only the basis holds in. Open shells are unrestricted. Several fillings of the centre's open shell were tried where its levels lie close.", "water": "With outer waters, a water molecule's chemical potential is the step from (H₂O)₁₂ to (H₂O)₁₃, by the means of about 16 searches of each. Without them, it's that of one molecule in the continuum, at 55.34 mol/L.", "properties": "Charges, spins and Wiberg's bond orders are of ωB97M-V's orbitals in SMD, in intrinsic atomic orbitals that are built on the free atoms' Hartree–Fock orbitals. The frontier levels are that calculation's too, where the lowest empty one is often a diffuse state, and the dipole is about the centre of mass.", "tests": "Of 464 species that were searched again with twice the starts, 13 came out over 14 kJ/mol lower with outer waters, which is 2.5 powers of ten in a constant, and 13 as much higher. The largest fall was 25 kJ/mol. Of 925 searches of outer waters on ions that had several, 1 ended over 25 kJ/mol above their middle one, or the lower of two. Such a stray is left out, but wouldn't be noticed in a complex with a ligand, which nearly always has only one. In 189 reactions with no outer waters, ωB97M-V/def2-QZVPPD was 2.9 kJ/mol from the main method on average (4.2% of their free energies' mean size). In 189 reactions with no outer waters, ωB97M-V by Psi4 was 0.9 kJ/mol from the main method on average (1.3% of their free energies' mean size).", "runs": "The runs below include those on rival forms, whose warnings needn't apply to the forms that are used."}, "results": [{"model": "with 12 outer waters", "equation": "[Ti(H₂O)₆]³⁺ + C₆H₄O₂²⁻ ⇌ [Ti(C₆H₄O₂)(H₂O)₄]⁺ + 2 H₂O", "known_error": "Against 553 binding constants that were measured, or follow from measured constants, ωB97M-V's values with 12 outer waters were 2.5 powers of ten off on average (50% of their mean size), with a mean error of +1.8. The other methods' average misses were: PBE0-D3(BJ) 3.3, r²SCAN-D4 2.9, CCSD(T) 2.5 (on 131). Between like-charged cases that differ only in the ion or the ligand, the 2741 changes were off by 67% of their measured mean size, and 92% of the 1754 of a power of ten or more had the right sign. Within one oxidation state, the 2708 changes were off by 67% of their measured mean size, and 92% of the 1736 of a power of ten or more had the right sign. The check of ωB97M-V, whose marks were 2 powers of ten, 50% and 85%, was missed. For the 172 with a ligand that we class, like this one, as binding by two donors, the mean error was +2.3, with a standard deviation of 1.8. For the 22 with this case's charges, the mean error was +1.6, with a standard deviation of 1.7. For the 9 with this ligand, the mean error was +2.7, with a standard deviation of 2.2. Too few have this ion to give an error for those.", "scatter": "Independent searches of one solute's outer waters scatter by about 6 kJ/mol, which here is a standard deviation of about 1.4 in the value.", "log₁₀ K of binding": {"ωB97M-V": 22.3, "PBE0-D3(BJ)": 21.7, "r²SCAN-D4": 21.3}, "agreement": "The 3 methods agree in sign, and span 1.0, or 4% of ωB97M-V's value. They share the structures and the model of the water, whose errors aren't in that spread."}, {"model": "with no outer waters", "equation": "[Ti(H₂O)₆]³⁺ + C₆H₄O₂²⁻ ⇌ [Ti(C₆H₄O₂)(H₂O)₄]⁺ + 2 H₂O", "known_error": "Against 553 binding constants that were measured, or follow from measured constants, ωB97M-V's values with no outer waters were 9.3 powers of ten off on average (185% of their mean size), with a mean error of +9.3. The other methods' average misses were: PBE0-D3(BJ) 10.0, r²SCAN-D4 10.1, LC-ωPBE-D3(BJ) 10.4, CCSD(T) 9.1 (on 188). Between like-charged cases that differ only in the ion or the ligand, the 2741 changes were off by 121% of their measured mean size, and 93% of the 1754 of a power of ten or more had the right sign. Within one oxidation state, the 2708 changes were off by 120% of their measured mean size, and 93% of the 1736 of a power of ten or more had the right sign. The check of ωB97M-V, whose marks were 2 powers of ten, 50% and 85%, was missed. For the 172 with a ligand that we class, like this one, as binding by two donors, the mean error was +9.8, with a standard deviation of 4.6. For the 22 with this case's charges, the mean error was +14.4, with a standard deviation of 6.3. For the 9 with this ligand, the mean error was +15.7, with a standard deviation of 6.3. Too few have this ion to give an error for those.", "log₁₀ K of binding": {"ωB97M-V": 41.7, "PBE0-D3(BJ)": 42.2, "r²SCAN-D4": 43.1, "LC-ωPBE-D3(BJ)": 42.3}, "agreement": "The 4 methods agree in sign, and span 1.4, or 3% of ωB97M-V's value. They share the structures and the model of the water, whose errors aren't in that spread.", "in_another_continuum": {"ωB97M-V in C-PCM": 57.7}}], "free_energy's_parts_kJ_per_mol": {"ωB97M-V energy in a vacuum": -2601.6, "ωB97M-V SMD solvation": 2367.3, "B3LYP-D4 nuclear motion, with spin and symmetry": -3.6, "total with no outer waters": -237.9, "ωB97M-V change to the model with outer waters": 110.6, "total with 12 outer waters": -127.4}, "species": [{"species": "[Ti(H₂O)₆]³⁺", "spin": "doublet", "spins_tried": ["doublet"], "ωB97M-V_⟨S²⟩": 0.751, "coordination_number": 6, "shape": "octahedral", "bonds_to_the_centre": [{"donor": "H₂O", "B3LYP-D4_lengths_Å": [2.049, 2.05, 2.05, 2.051, 2.058, 2.061], "ωB97M-V_bond_orders": [0.42, 0.42, 0.42, 0.42, 0.42, 0.42]}], "ωB97M-V_charges_e": {"Ti": 1.53, "H₂O, on average": 0.25}, "ωB97M-V_spin_on_the_centre": 0.99, "most_positive_proton": {"on": "O", "ωB97M-V_charge_e": 0.458, "B3LYP-D4_bond_length_Å": 0.973}, "ωB97M-V_levels_eV": {"highest filled": -10.042, "lowest empty": -0.329}, "ωB97M-V_dipole_D": 1.3, "ωB97M-V_SMD_solvation_energy_kJ_per_mol": -1933.4, "B3LYP-D4_zero_point_energy_kJ_per_mol": 383.9, "symmetry_number": 24, "searched": {"relaxations by the learned potential": 396, "constitutions ranked by DFT": 10, "forms that DFT began to relax": 12}, "other_forms": [{"form": "[Ti(H₂O)₇]³⁺", "spin": "doublet", "shape": "capped trigonal prismatic", "donors": {"H₂O": 7}, "free_energy_above_it_with_no_outer_waters_kJ_per_mol": {"ωB97M-V": 19.2, "PBE0-D3(BJ)": 24.2, "r²SCAN-D4": 16.5, "LC-ωPBE-D3(BJ)": 26.6}}], "forms_compared_with_outer_waters": {"about": "Each is from its own search, and as DFT left it. Their free energies are by ωB97M-V and the learned potential's vibrations, and are unsure by about 10 kJ/mol. ", "forms": [{"form": "[Ti(H₂O)₆]³⁺", "spin": "doublet", "shape": "octahedral", "donors": {"H₂O": 6}, "free_energy_kJ_per_mol": 0}, {"form": "[Ti(H₂O)₇]³⁺", "spin": "doublet", "shape": "capped trigonal prismatic", "donors": {"H₂O": 7}, "free_energy_kJ_per_mol": 13}]}, "its_clusters_with_outer_waters": [{"hydrogen_bonds_given_to_the_outer_waters": 11, "hydrogen_bonds_taken_from_them": 0, "ωB97M-V_charge_on_them_e": 0.97, "B3LYP-D4_bonds_to_the_centre_Å": {"H₂O": [2.027, 2.053, 2.065, 2.067, 2.072, 2.082]}, "ωB97M-V_chemical_potential_less_that_with_no_outer_waters_kJ_per_mol": -77.7}, {"hydrogen_bonds_given_to_the_outer_waters": 12, "hydrogen_bonds_taken_from_them": 2, "ωB97M-V_charge_on_them_e": 0.96, "B3LYP-D4_bonds_to_the_centre_Å": {"H₂O": [2.046, 2.059, 2.069, 2.07, 2.08, 2.103]}, "ωB97M-V_chemical_potential_less_that_with_no_outer_waters_kJ_per_mol": -73.4}]}, {"species": "C₆H₄O₂²⁻", "spin": "singlet", "ωB97M-V_most_negative_donor's_charge_e": -0.92, "ωB97M-V_levels_eV": {"highest filled": -6.271, "lowest empty": 1.374}, "ωB97M-V_dipole_D": 12.17, "ωB97M-V_SMD_solvation_energy_kJ_per_mol": -926.7, "B3LYP-D4_zero_point_energy_kJ_per_mol": 218.0, "symmetry_number": 2, "searched": {"relaxations by the learned potential": 132, "constitutions ranked by DFT": 1, "forms that DFT began to relax": 3}, "its_clusters_with_outer_waters": [{"hydrogen_bonds_given_to_the_outer_waters": 0, "hydrogen_bonds_taken_from_them": 6, "ωB97M-V_charge_on_them_e": -0.68, "ωB97M-V_chemical_potential_less_that_with_no_outer_waters_kJ_per_mol": -67.7}, {"hydrogen_bonds_given_to_the_outer_waters": 0, "hydrogen_bonds_taken_from_them": 6, "ωB97M-V_charge_on_them_e": -0.68, "ωB97M-V_chemical_potential_less_that_with_no_outer_waters_kJ_per_mol": -67.4}, {"hydrogen_bonds_given_to_the_outer_waters": 0, "hydrogen_bonds_taken_from_them": 6, "ωB97M-V_charge_on_them_e": -0.65, "ωB97M-V_chemical_potential_less_that_with_no_outer_waters_kJ_per_mol": -65.4}]}, {"species": "[Ti(C₆H₄O₂)(H₂O)₄]⁺", "spin": "doublet", "spins_tried": ["doublet"], "ωB97M-V_⟨S²⟩": 0.752, "coordination_number": 6, "shape": "octahedral", "opposite_each_other": ["H₂O and H₂O", "H₂O and phenolic O of C₆H₄O₂", "H₂O and phenolic O of C₆H₄O₂"], "bonds_to_the_centre": [{"donor": "phenolic O of C₆H₄O₂", "B3LYP-D4_lengths_Å": [1.96, 1.963], "ωB97M-V_bond_orders": [0.66, 0.65]}, {"donor": "H₂O", "B3LYP-D4_lengths_Å": [2.115, 2.124, 2.141, 2.143], "ωB97M-V_bond_orders": [0.35, 0.34, 0.31, 0.31]}], "ωB97M-V_charges_e": {"Ti": 1.41, "C₆H₄O₂": -1.17, "H₂O, on average": 0.19}, "ωB97M-V_spin_on_the_centre": 0.98, "most_positive_proton": {"on": "O", "ωB97M-V_charge_e": 0.444, "B3LYP-D4_bond_length_Å": 0.971}, "ωB97M-V_levels_eV": {"highest filled": -7.693, "lowest empty": 0.45}, "ωB97M-V_dipole_D": 20.47, "ωB97M-V_SMD_solvation_energy_kJ_per_mol": -431.3, "B3LYP-D4_zero_point_energy_kJ_per_mol": 486.2, "symmetry_number": 2, "searched": {"relaxations by the learned potential": 176, "constitutions ranked by DFT": 21, "forms that DFT began to relax": 9}, "other_forms": [{"form": "[Ti(C₆H₅O₂)(OH)(H₂O)₄]⁺", "spin": "doublet", "shape": "octahedral", "donors": {"phenolic O of C₆H₅O₂": 1, "H₂O": 4, "OH": 1}, "the_ligands'_movable_protons_are_on": {"phenolic O": 1}, "free_energy_above_it_with_no_outer_waters_kJ_per_mol": {"ωB97M-V": 11.4, "PBE0-D3(BJ)": 10.2, "r²SCAN-D4": 12.6, "LC-ωPBE-D3(BJ)": 12.5}}, {"form": "[Ti(C₆H₅O₂)(OH)(H₂O)₃]⁺", "spin": "doublet", "shape": "octahedral", "donors": {"phenolic OH of C₆H₅O₂": 1, "phenolic O of C₆H₅O₂": 1, "H₂O": 3, "OH": 1}, "the_ligands'_movable_protons_are_on": {"phenolic O, bound to the centre": 1}, "free_energy_above_it_with_no_outer_waters_kJ_per_mol": {"ωB97M-V": 7.0, "PBE0-D3(BJ)": 9.9, "r²SCAN-D4": 13.0, "LC-ωPBE-D3(BJ)": 6.7}}], "B3LYP-D4_harmonic_wavenumbers_cm⁻¹": "44 57 80 100 115 136 146 160 173 185 198 201 216 222 244 261 270 289 291 321 332 352 379 406 417 461 528 542 545 578 580 588 598 620 646 754 763 826 868 873 943 986 1032 1105 1143 1217 1281 1289 1374 1477 1506 1580 1581 1586 1595 1621 1623 3169 3177 3184 3193 3741 3741 3745 3746 3816 3818 3823 3824", "B3LYP-D4_atoms_Å": "Ti 0.000 0.000 0.000; O -1.546 1.146 -0.373; C -1.285 2.427 -0.682; C -2.233 3.408 -0.985; C -1.798 4.709 -1.288; C -0.434 5.023 -1.288; C 0.526 4.042 -0.983; C 0.101 2.746 -0.681; O 0.895 1.707 -0.372; H -3.296 3.153 -0.983; H -2.535 5.480 -1.527; H -0.108 6.039 -1.526; H 1.593 4.278 -0.980; O -0.055 0.152 2.118; O -1.243 -1.709 0.342; O 1.868 -0.976 0.388; O 0.219 -0.816 -1.939; H -0.898 0.338 2.562; H 0.621 0.675 2.579; H -1.820 -1.783 1.120; H -1.692 -2.170 -0.386; H 2.386 -0.791 1.188; H 2.504 -1.156 -0.323; H 1.089 -1.030 -2.315; H -0.414 -1.449 -2.315", "forms_compared_with_outer_waters": {"about": "Each is from its own search, and as DFT left it. Their free energies are by ωB97M-V and the learned potential's vibrations, and are unsure by about 10 kJ/mol. ", "forms": [{"form": "[Ti(C₆H₄O₂)(H₂O)₄]⁺", "spin": "doublet", "shape": "octahedral", "donors": {"phenolic O of C₆H₄O₂": 2, "H₂O": 4}, "free_energy_kJ_per_mol": 0}, {"form": "[Ti(C₆H₅O₂)(OH)(H₂O)₄]⁺", "spin": "doublet", "shape": "octahedral", "donors": {"phenolic O of C₆H₅O₂": 1, "H₂O": 4, "OH": 1}, "the_ligands'_movable_protons_are_on": {"phenolic O": 1}, "free_energy_kJ_per_mol": 30}]}, "its_clusters_with_outer_waters": [{"hydrogen_bonds_given_to_the_outer_waters": 8, "hydrogen_bonds_taken_from_them": 4, "ωB97M-V_charge_on_them_e": 0.36, "B3LYP-D4_bonds_to_the_centre_Å": {"phenolic O of C₆H₄O₂": [1.962, 2.058], "H₂O": [2.077, 2.087, 2.106, 2.134]}, "ωB97M-V_chemical_potential_less_that_with_no_outer_waters_kJ_per_mol": -49.9}], "the_first_cluster's_B3LYP-D4_atoms_Å": "Ti 0.000 0.000 0.000; O -1.480 1.114 -0.646; C -1.167 2.299 -1.217; C -2.093 3.210 -1.730; C -1.635 4.415 -2.288; C -0.267 4.700 -2.333; C 0.669 3.786 -1.822; C 0.221 2.587 -1.263; O 1.015 1.624 -0.753; H -3.160 2.976 -1.692; H -2.357 5.130 -2.690; H 0.082 5.640 -2.769; H 1.741 3.997 -1.854; O -0.089 0.682 1.960; O -1.140 -1.672 0.582; O 1.819 -0.895 0.496; O 0.236 -1.034 -1.851; H -0.656 0.232 2.648; H 0.716 1.037 2.420; H -2.051 -1.604 1.011; H -1.096 -2.461 0.000; H 2.120 -1.040 1.430; H 2.198 -1.626 -0.064; H 1.075 -0.777 -2.310; H 0.198 -2.011 -1.779; O 2.396 0.339 -2.730; H 2.053 0.919 -2.006; H 3.249 0.012 -2.406; O -3.971 0.960 0.406; H -3.081 1.025 -0.029; H -4.603 0.862 -0.322; O 2.721 -2.895 -1.053; H 1.878 -3.360 -1.221; H 3.272 -3.539 -0.581; O 2.217 1.529 3.069; H 2.234 2.206 3.762; H 2.627 1.936 2.256; O -0.108 -3.691 -1.041; H -0.559 -4.331 -1.613; H 0.185 -4.201 -0.236; O 2.510 -1.167 3.091; H 2.510 -0.194 3.263; H 3.402 -1.484 3.297; O -1.589 -0.621 3.767; H -1.035 -1.426 3.779; H -2.340 -0.864 3.175; O -3.405 -1.277 1.805; H -4.115 -1.961 1.825; H -3.757 -0.489 1.316; O 3.085 2.500 0.727; H 2.350 2.175 0.139; H 3.887 2.074 0.390; O 0.201 -2.753 2.875; H -0.201 -2.332 2.086; H 1.024 -2.241 3.030; O 0.713 -4.913 1.227; H 0.614 -4.195 1.901; H 1.663 -5.104 1.197; O -5.376 -3.193 1.879; H -5.440 -3.623 2.747; H -5.216 -3.921 1.258"}], "run_times": ["a search by a learned potential (OrbMol-v2, with a cheap continuum), with single points by B3LYP-D4 in C-PCM water in PySCF, 4 runs (3 to 22 atoms): 18 to 247 s each on 8 vCPUs (AMD EPYC).", "relaxation of the likeliest forms by B3LYP-D4 in C-PCM water, in PySCF, 2 runs (22 atoms): 957 to 1,148 s each on 8 vCPUs (AMD EPYC, Intel Xeon).", "a search by a learned potential (OrbMol-v2, with a cheap continuum), with single points and forces by B3LYP-D4 in C-PCM water in PySCF, 2 runs (22 to 31 atoms): 231 to 1,795 s each on 8 vCPUs (AMD EPYC).", "relaxation of the likeliest forms by B3LYP-D4 in C-PCM water, in PySCF, 2 runs (3 to 12 atoms): 17 to 85 s each on 4 vCPUs (AMD EPYC).", "vibrations by B3LYP-D4 in C-PCM water, in PySCF, 2 runs (3 to 12 atoms): 5 to 221 s each on 4 vCPUs (AMD EPYC).", "def2-TZVPD single points in PySCF, in four functionals in SMD water, and in ωB97M-V also in C-PCM and a vacuum, 8 runs (3 to 25 atoms): 11 to 2,188 s each on 4 vCPUs (AMD EPYC, Intel Xeon).", "vibrations by B3LYP-D4 in C-PCM water, in PySCF, 4 runs (19 to 25 atoms): 413 to 1,637 s each on 16 vCPUs (AMD EPYC, Intel Xeon).", "a search of outer waters by a learned potential (OrbMol-v2, with a cheap continuum), 9 runs (48 to 64 atoms): 1,015 to 1,541 s each on 32 vCPUs (AMD EPYC, Intel Xeon).", "relaxation with outer waters by B3LYP-D4 in C-PCM water, in PySCF, 11 runs (48 to 58 atoms): 545 to 2,531 s each on 16 vCPUs (AMD EPYC, Intel Xeon).", "a search of outer waters by a learned potential (OrbMol-v2, with a cheap continuum), with a closed-shell stand-in for the centre, 6 runs (55 to 64 atoms): 1,279 to 1,801 s each on 32 vCPUs (AMD EPYC, Intel Xeon).", "def2-TZVPD single points in PySCF, in three functionals in SMD water, 5 runs (48 to 55 atoms): 778 to 2,302 s each on 16 vCPUs (AMD EPYC, Intel Xeon).", "def2-TZVPD single points in PySCF, in three functionals in SMD water, 4 runs (58 to 64 atoms): 938 to 2,486 s each on 32 vCPUs (AMD EPYC, Intel Xeon).", "vibrations with outer waters by B3LYP-D4 in C-PCM water, in PySCF, 17 runs (48 to 61 atoms): 985 to 4,294 s each on 32 vCPUs (AMD EPYC, Intel Xeon).", "relaxation of the likeliest forms by B3LYP-D4 in C-PCM water, in PySCF (28 atoms): 2,669 s on 16 vCPUs (AMD EPYC).", "def2-TZVPD single points in PySCF, in four functionals in SMD water, and in ωB97M-V also in C-PCM and a vacuum, 2 runs (28 atoms): 1,182 to 1,198 s each on 8 vCPUs (AMD EPYC).", "vibrations by B3LYP-D4 in C-PCM water, in PySCF (28 atoms): 1,056 s on 32 vCPUs (AMD EPYC).", "relaxation with outer waters by B3LYP-D4 in C-PCM water, in PySCF, 4 runs (61 to 64 atoms): 1,766 to 4,339 s each on 32 vCPUs (AMD EPYC, Intel Xeon)."]}